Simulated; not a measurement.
{"formula": "ZnGeAs2", "space_group": "I-42d", "property": "point defect", "of": {"defect": "Li on Zn's site"}, "method": {"name": "HSE06 supercell at one k-point, with the atoms held where r²SCAN left them after a search in PBEsol, and corrected for its size", "program": "VASP 6.6.1, with our DFT code for the band gap and the permittivities, and pydefect 0.10.1 for the correction", "known_error": "Only two deep acceptors' levels were checked, which were 0.06 and 0.13 eV deeper than measured."}, "notes": ["Charges from +1 to −1 were calculated, in a supercell of 48 atoms whose images lie 10.6 Å apart. There, at one k-point, VASP relaxed six defect structures with PBEsol, and then, with r²SCAN, the best at each charge that the defect held. A relaxation stops, often at its first step in the second functional, once it is predicted to gain under 4 meV more in the first or 8 meV in the second, and that gain is counted. One that runs out of steps may have up to 50 meV left. The size correction (after Kumagai and Oba) uses a static permittivity of 15.0 to 15.5 by axis.", "Only the nearest neighbours are listed, so longer bonds may be left out.", "A shallow level's depth isn't the hybrid's own, since the model takes its mass and permittivity from the study in r²SCAN."], "caution": "Some of these results are doubtful; see the notes after them.", "values": {"host_band_gap_eV": 1.03, "stable_charges": [0, -1], "transition_levels": [{"charges": "0/-1", "above_valence_band_eV": 0.01, "below_conduction_band_eV": 1.02, "kind": "shallow acceptor"}]}, "structure": {"cell": {"a": 5.672, "c": 11.203}, "sites": [["Zn", "4a", 0, 0, 0], ["Ge", "4b", 0, 0, 0.5], ["As", "8d", 0.2509, 0.25, 0.125]], "relaxed_in": "r²SCAN", "starting_structure": "a measured one from the Crystallography Open Database"}, "ground_state": {"method": "r²SCAN", "program": "our DFT code", "energy_above_hull_meV_per_atom": 0, "magnetic_order": "none"}, "notes_on_the_results": {"notes": ["VASP then ran HSE06 on two of the defect's structures and on the perfect cell, with the atoms held. Those are the states that were stable in r²SCAN or might become so, and the hybrid hasn't tested any other charge. The valence-band top is the perfect cell's highest level, moved by r²SCAN's step from its k-point to the true top, and the gap of 1.0 eV is HSE06's by our DFT code.", "As the Fermi level rises through the gap, the defect's charge goes from 0 to −1. (0/−1) is shallow: no deeper state of its hole was found, and a hydrogen-like model with a calculated band mass of 0.23 free-electron masses binds it by roughly 0.014 eV. No positive state was found to be stable in the gap.", "Counting from the valence-band top, the study from r²SCAN's energies, in the same gap, has (0/−1) shallow, about 0.014 eV from its own band's edge by a hydrogen-like model.", "At a charge of −1, it has 4 As at 2.43 Å, where Zn had 4 As at 2.45 Å.", "In HSE06 some of the charge is in a band at a charge of 0, so that state is left out.", "These further numbers aren't settled. A state at a charge of 0 isn't counted, since some of the charge is in a band. If it is counted, then by HSE06's own states, at 0 and −1, (0/−1) lies 0.03 eV above the valence-band top. The energy of so spread a hole depends on the cell. At its one k-point, the perfect crystal's highest filled level lies 0.27 eV below the valence-band top, and the hole gains up to 0.12 eV by exchange with itself.", "The remaining notes are on the crystal's structure and ground state.", "Only estimates put some other structures of this formula higher, so one may still be lower. They rest partly on a stored DFT result in our DFT code's r²SCAN+rVV10, shifted by a fit to the scale of our DFT code's r²SCAN, and partly on a structure that a learned potential relaxed, and DFT didn't.", "At its size, the gap in r²SCAN is typically 20 to 40% too narrow, by our tests, and can be under half the real one."]}, "run_times": {"this_property": ["Our DFT code, r²SCAN single point (8 atoms, 75 k-points): 9 s on 4 vCPUs (AMD EPYC).", "Our DFT code, HSE06 single point with band energies (8 atoms, 75 k-points, bands at 2 k-points): 41 s on 16 vCPUs (AMD EPYC).", "Our DFT code, r²SCAN single point with band energies (8 atoms, 5×5×5 k-mesh, bands at 4 k-points): 22 s on 4 vCPUs (AMD EPYC).", "Our DFT code, r²SCAN DFPT Γ-point phonons, permittivity and Born charges with their ground state (8 atoms, 200 k-points, 4,320-point k-mesh for the field's response in a reduced basis): 29 min on 32 vCPUs (Intel Xeon).", "pydefect, finite-size charge corrections, 6 runs: 2 to 3 s each on 4 vCPUs (AMD EPYC), summing to 13 s.", "Its runs, timed or not, include those on the perfect crystal, and the semilocal search for the defect's structures."]}}